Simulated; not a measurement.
{"formula": "NaSrPuCl6", "space_group": "P-31c", "property": "Bader charges", "method": {"name": "r²SCAN+U (U = 1 eV on Pu), with Bader's analysis of the density", "program": "our DFT code", "known_error": "In our tests on over 100 crystals, our DFT code's and VASP's mean charges of an element differed by 0.01 e in the median, and by about 0.3 e at most, in perchlorates, where our DFT code's match a calculation with all the electrons."}, "notes": ["A Bader charge is not an oxidation state: in a salt it's usually smaller, and in an alloy it also counts how the atoms share the space.", "Our own script averages the atoms' charges, and gives any maximum of the density on a bond between two like atoms of a non-metal or metalloid to those atoms.", "The values leave out spin–orbit coupling.", "The remaining notes are on the crystal's structure and ground state.", "With spin–orbit coupling a gap in r²SCAN+U is usually too narrow, so it needn't be nearer the real one than the gap without.", "r²SCAN+U can choose the wrong magnetic order, or give one to a crystal that really has none."], "caution": "The crystal's structure or ground state is in some doubt; see the notes after the results.", "values": {"mean_charges_e": {"Na": 0.89, "Sr": 1.66, "Pu": 2.08, "Cl": -0.77}, "mean_basin_volumes_Å3": {"Na": 9.2, "Sr": 19.5, "Pu": 20.5, "Cl": 36.1}}, "structure": {"cell": {"a": 7.041, "c": 12.569}, "sites": [["Na", "2c", "1/3", "2/3", 0.25], ["Sr", "2b", 0, 0, 0], ["Pu", "2d", "2/3", "1/3", 0.25], ["Cl", "12i", 0.0056, 0.3469, 0.6294]], "relaxed_in": "r²SCAN+U (U = 1 eV on Pu)", "starting_structure": "a calculated one from the Alexandria database"}, "ground_state": {"method": "r²SCAN+U", "program": "our DFT code", "energy_above_hull_meV_per_atom": 31, "magnetic_order": "ferromagnetic", "kind_of_order_is_decided_in_this_method": false}, "notes_on_the_results": {"notes": ["The remaining notes are on the crystal's structure and ground state.", "The ground state's moments on plutonium are the spins alone, without the orbital moments that spin–orbit coupling brings. The real moments on plutonium, and their order, may be quite different, or they may vanish.", "The magnetic order is undecided, since the lowest states are too close to rank with confidence. The spins lie 7.0 Å or more apart and hardly couple, so they would be paramagnetic at all but the lowest temperatures.", "An order of the f orbitals strains the crystal by up to 0.5%, which is averaged out in the structure that is given."]}, "run_times": {"this_property": ["Our DFT code, r²SCAN+U single point with Bader charges (18 atoms, 75 k-points, spin-polarised): 87 s on 16 vCPUs (Intel Xeon)."]}}